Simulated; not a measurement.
{"formula": "VMn3Ir12", "space_group": "P4/mmm", "property": "relaxed structure and formation energy", "method": {"name": "r²SCAN", "program": "dft", "known_error": "On magnetic metals in our tests, it missed measured formation enthalpies by 0.08 eV per atom and volumes by 2% on average. Its competing phases and elements may have used any of our builds. Put on one zero, their energies agreed within 0.13 meV per atom in nine of ten, but about one magnetic run in fifty ended in another state."}, "notes": ["A learned potential took the relaxation's first steps, and DFT finished it. No distortion of lower symmetry was looked for, except any that an order of spins or orbitals brings, so the crystal may be unstable against one.", "The values with spin–orbit coupling rest on a further run, with no atom moved and the spins started along c. All the others leave it out.", "The hull is built from a list of measured and predicted phases of these elements, in the same method. Most of those were relaxed by a learned potential and then loosely by DFT, which in a few left the potential's cell as it was.", "In our tests the cohesive energies of 22 transition metals missed by 0.4 eV per atom on average, and a compound carries its elements' errors in proportion.", "The states at the Fermi level are averaged over about 0.1 eV.", "A label such as Mn1 counts that element's sites, in the structure's order.", "The formation energy is relative to bcc V, antiferromagnetic δ-Mn (lower in r²SCAN than its usual form) and fcc Ir.", "Our list of phases has no other structure of this formula, so none was compared.", "r²SCAN can give a metal moments that are too large, or that the real one lacks, and can choose the wrong order."], "caution": "Some of these results are doubtful; see the notes after them.", "values": {"formation_energy_eV_per_atom": -0.311, "energy_above_hull_meV_per_atom": 17, "cohesive_energy_eV_per_atom": 6.55, "band_gap_eV": 0.0, "states_at_fermi_level_per_eV_per_atom": 0.83, "unenhanced_sommerfeld_coefficient_mJ_per_K2_per_mol_of_atoms": 1.96, "density_g_per_cm3": 18.82, "volume_Å3_per_atom": 13.91, "magnetic_order": "ferrimagnetic", "kind_of_order_is_decided_in_this_method": false, "net_moment_μB_per_formula_unit": 2.89, "formation_energy_with_spin_orbit_eV_per_atom": -0.316, "band_gap_with_spin_orbit_eV": 0.0, "states_at_fermi_level_with_spin_orbit_per_eV_per_atom": 0.83, "dimensions_of_bonding": 3, "is_polar": false, "nearest_neighbours_Å": {"Ir–Ir": 2.67, "V–Ir": 2.67, "Mn–Ir": 2.7}, "neighbours": {"V": "12 Ir (8 at 2.67 and 4 at 2.70 Å) [cuboctahedron]", "Mn1 and Mn2": "12 Ir at 2.70 to 2.73 Å [cuboctahedron]", "Ir1": "8 Ir at 2.67 Å and 4 V at 2.70 Å [cuboctahedron]", "Ir2, Ir3 and Ir5": "4 Mn at 2.70 Å and 8 Ir at 2.70 to 2.72 Å [cuboctahedron]", "Ir4": "2 V at 2.67 Å, 8 Ir (2 at 2.67, 4 at 2.70 and 2 at 2.72 Å) and 2 Mn at 2.73 Å [cuboctahedron]"}, "shortest_distances_of_other_pairs_Å": {"V–V": 3.81, "Mn–Mn": 3.81, "V–Mn": 3.83}, "lowest_mixture_of_other_formulas": [{"formula": "MnIr7", "space_group": "Fm-3m", "share_of_atoms": 0.5, "formation_energy_eV_per_atom": -0.144, "structure_is_from": "Alexandria"}, {"formula": "MnIr", "space_group": "P4/mmm", "share_of_atoms": 0.25, "formation_energy_eV_per_atom": -0.471, "structure_is_by_analogy": true}, {"formula": "VIr3", "space_group": "P6_3/mmc", "share_of_atoms": 0.25, "formation_energy_eV_per_atom": -0.554, "structure_is_from": "the Materials Project"}], "energy_above_that_mixture_meV_per_atom": 17}, "structure": {"cell": {"a": 3.813, "c": 15.312}, "sites": [["V", "1a", 0, 0, 0], ["Mn", "1b", 0, 0, 0.5], ["Mn", "2g", 0, 0, 0.25], ["Ir", "1c", 0.5, 0.5, 0], ["Ir", "1d", 0.5, 0.5, 0.5], ["Ir", "2h", 0.5, 0.5, 0.2492], ["Ir", "4i", 0, 0.5, 0.1221], ["Ir", "4i", 0, 0.5, 0.3748]], "relaxed_in": "r²SCAN", "before_relaxation": {"source": "a calculated one from the Alexandria database", "space_group": "P4/mmm", "cell": {"a": 3.828, "c": 15.336}, "sites": [["V", "1a", 0, 0, 0], ["Mn", "1b", 0, 0, 0.5], ["Mn", "2g", 0, 0, 0.2521], ["Ir", "1c", 0.5, 0.5, 0], ["Ir", "1d", 0.5, 0.5, 0.5], ["Ir", "2h", 0.5, 0.5, 0.2499], ["Ir", "4i", 0, 0.5, 0.1239], ["Ir", "4i", 0, 0.5, 0.3759]]}}, "notes_on_the_results": {"notes": ["The VIr₃ in the mixture lies 19 meV per atom below a measured form, which is in space group Pm-3m (COD 1538096).", "The magnetic order is undecided, since the lowest states are too close to rank with confidence."]}, "run_times": {"relaxation_and_ground_state": ["The learned potential PET-OMat, first guess at the structure, which DFT may not use (16 atoms): 9 s on 4 vCPUs (AMD EPYC).", "r²SCAN single point, 4 runs (16 atoms, spin-polarised): from 19 s (36 k-points) to 48 s (200 k-points, light settings) on 4 vCPUs (Intel Xeon), summing to 2.2 min.", "r²SCAN single point, 17 runs (spin-polarised): from 9 s (16 atoms, 256 k-points, light settings) to 3.4 min (64 atoms, 64 k-points, light settings) on 16 vCPUs, summing to 18 min.", "r²SCAN relaxation, 5 runs (spin-polarised): from 25 s (16 atoms, 196 k-points, 5 steps) to 5.7 min (32 atoms, 648 k-points, 3 steps) on 16 vCPUs, summing to 9.3 min.", "r²SCAN single point with band energies (16 atoms, 1,296 k-points, bands at 111 k-points, spin-polarised): 95 s on 16 vCPUs (Intel Xeon).", "r²SCAN single point with density of states (16 atoms, 98 k-points, 784-point k-mesh for the density of states, spin-polarised): 38 s on 16 vCPUs (Intel Xeon).", "r²SCAN+SOC single point with density of states (16 atoms, 98 k-points, 784-point k-mesh for the density of states): 55 s on 16 vCPUs (AMD EPYC).", "Together these used 8.3 vCPU-hours."]}}